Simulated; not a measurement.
{"material": "amorphous Si₄₆Al₃₁Mg₂₃ oxide", "nominal_atomic_percent": {"Al": 11.85, "Mg": 8.8, "O": 61.76, "Si": 17.59}, "how_its_cells_were_made": "The learned potential PET-MAD-S 1.6 cooled 6 melts of about 102 atoms (starting temperature 3800 to 4300 K) at 83 to 95 K/ps, with its pressure corrected to DFT's, to 45% of their starting temperature, and then to 300 K in a few ps. VASP, in r²SCAN+rVV10 without spin, then relaxed each glass's atoms and volume at 0 K. Springs kept the hot anions from pairing. So fast a quench leaves more disorder than a real glass has, and the composition may really crystallise or unmix.", "cell": "Number 5 of 6. One cell's values scatter about the glass's.", "atoms_in_the_cell": {"Al": 12, "Mg": 9, "O": 61, "Si": 17}, "structure": {"method": "A learned potential's quench, last relaxed in r²SCAN+rVV10 by our DFT code.", "cubic_cell_side_angstrom": 10.699, "positions_angstrom": {"Al": [[7.96, 5.27, 5.17], [7.99, 1.53, 1.77], [8.39, 0.07, 6.98], [6.38, 7.06, 0.13], [0.9, 5.22, 9.79], [7.92, 8.76, 4.12], [0.44, 10.22, 7.23], [4.06, 1.78, 0.16], [2.62, 4.15, 7.39], [1.32, 2.45, 10.01], [8.79, 3.49, 10.5], [3.26, 5.87, 3.67]], "Mg": [[5.6, 9.74, 6.36], [10.52, 8.35, 10.14], [4.32, 0.74, 3.61], [5.56, 4.4, 9.29], [9.61, 2.55, 6.46], [7.37, 9.3, 9.48], [5.19, 2.54, 6.5], [3.33, 0.05, 8.54], [0.36, 4.15, 4.76]], "O": [[9.36, 9.19, 3.36], [0.23, 8.94, 1.17], [7.93, 4.71, 9.51], [7.86, 1.7, 6.18], [0.6, 3.99, 2.93], [8.45, 6.46, 7.56], [7.31, 0.28, 8.37], [4.16, 1.92, 2.0], [0.64, 9.79, 5.55], [1.96, 2.88, 0.9], [4.48, 9.78, 2.28], [9.07, 9.06, 7.09], [10.52, 7.06, 6.06], [0.28, 1.04, 9.95], [5.32, 6.56, 9.45], [7.84, 5.27, 3.45], [4.68, 3.54, 0.24], [0.99, 8.96, 8.46], [7.87, 7.35, 9.94], [6.57, 5.72, 1.14], [1.96, 6.48, 8.97], [4.18, 7.22, 3.12], [1.8, 3.83, 8.89], [2.29, 7.58, 6.57], [1.66, 6.31, 4.23], [1.47, 5.04, 6.41], [6.72, 8.66, 2.9], [8.43, 1.74, 10.49], [6.03, 2.71, 8.35], [0.65, 0.12, 3.08], [9.45, 0.42, 1.46], [8.08, 7.32, 5.23], [1.41, 5.46, 0.75], [5.72, 3.9, 2.75], [9.92, 0.77, 7.35], [8.08, 1.6, 3.53], [6.1, 8.77, 0.38], [2.82, 1.44, 9.74], [6.67, 0.38, 1.66], [4.92, 0.59, 7.43], [4.06, 5.17, 5.03], [2.38, 9.03, 3.67], [6.13, 8.77, 8.06], [7.41, 10.19, 5.29], [10.46, 3.72, 10.17], [7.95, 3.44, 1.44], [3.61, 8.54, 8.53], [4.65, 9.48, 4.77], [10.17, 6.37, 9.56], [9.17, 9.81, 9.89], [5.28, 0.75, 10.05], [6.47, 4.85, 6.02], [1.94, 0.54, 7.25], [2.57, 0.77, 4.7], [3.2, 4.52, 2.43], [5.66, 1.54, 4.8], [9.31, 4.32, 5.65], [0.71, 2.43, 5.7], [4.34, 4.67, 7.57], [3.18, 2.71, 6.46], [4.98, 7.0, 6.78]], "Si": [[3.97, 8.74, 3.52], [10.31, 9.88, 2.26], [9.08, 7.55, 6.53], [5.02, 7.65, 8.27], [8.63, 6.15, 9.15], [2.14, 7.82, 8.17], [9.59, 0.54, 10.46], [7.08, 4.65, 2.23], [1.33, 6.54, 5.78], [7.24, 1.17, 4.79], [4.43, 3.53, 1.87], [1.56, 4.2, 1.72], [2.05, 1.63, 6.04], [5.0, 5.46, 6.27], [6.06, 9.61, 1.79], [5.95, 1.13, 8.63], [1.5, 10.21, 4.29]]}}, "density": {"method": "The volume that VASP's r²SCAN+rVV10 gave after the learned potential's quench.", "known_error": "It was 4% from the measured density (root mean square) in 45 oxide glasses and dense films.", "g_per_cm3": 2.71}, "thermal_conductivity": {"method": "Calculated by the harmonic theory of Allen and Feldman, in r²SCAN+rVV10 without spin, by our plane-wave PAW DFT code. That relaxed the cell's atoms again at its volume, to 0.003 eV/Å, and found its force constants by perturbation theory, at 500 eV and Γ. They were interpolated to 4×4×4 wavevectors, with the long-ranged forces of the Born charges. A mode's diffusivity sums its couplings to the others by the heat flux, and we gave that sum's delta function a Gaussian's standard deviation of 1.5 meV, which is four spacings of the lower half of the modes. The modes have Bose–Einstein statistics, and the structure is frozen at every temperature. Anharmonicity, the long free paths of sound waves, any electrons' heat and a film's interfaces are left out.", "known_error": "It usually reads low, and it failed its check on films. For about 55 bulk oxide glasses at room temperature, it gave a median 0.8 of the measured value, and 0.65 to 1.1 for eight in ten. About a quarter of those were measured as diffusivities, which we multiplied by our own heat capacities. For 19 oxide and nitride films the median was 0.8 too, but that range was 0.5 to 1.6, and it predicted the changes between one laboratory's films no better than assuming none. In–Zn and In–Ga–Zn oxides read 0.45 to 0.75, and no oxide of Hf or Zr could be checked. Other temperatures are nearly unchecked, and the cold values can be much lower still, as Si₃N₄'s was at 100 K.", "at_300_k_w_per_m_k": 1.06, "along_x_y_and_z_at_300_k_w_per_m_k": [1.1, 1.05, 1.04], "by_temperature_w_per_m_k": {"100 K": 0.487, "150 K": 0.711, "200 K": 0.868, "250 K": 0.98, "300 K": 1.06, "400 K": 1.17, "500 K": 1.23, "600 K": 1.27}}, "dielectric_response": {"method": "Perturbation theory in r²SCAN+rVV10 by our DFT code, on a shifted 2×2×2 mesh, with the ions' part from the harmonic modes at Γ. One soft mode can dominate that part in a cell.", "known_error": "These weren't themselves checked against measurements. In 356 oxide cells both constants were a median 2% above those of a method in VASP, whose static constant erred by about 25% against measured oxides. That one was 1.6 to 1.8 times too high for five of nine films with much La or Zr, and only 0.4 to 0.6 of the four highest measured constants, those of Nb₂O₅, SrTa₂O₆, LaLuO₃ and a bismuth borate.", "electronic_dielectric_constant": 2.5, "static_dielectric_constant": 7.38, "mean_born_charges_e": {"Al": 2.75, "Mg": 2.06, "O": -1.69, "Si": 3.04}}, "run_times": ["r²SCAN+rVV10 relaxation, perturbation theory with a field and Allen–Feldman sums in our DFT code (99 atoms): 393 s on 16 vCPUs (AMD EPYC)."]}